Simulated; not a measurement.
{"formula": "CuAl2O4", "space_group": "Fd-3m", "property": "core-level shift in X-ray photoemission", "of": {"line": "O 1s", "reference": "IrO₂, in space group 136"}, "method": {"name": "r²SCAN without spin–orbit coupling, with a core electron lifted to the Fermi level on one atom in a supercell of 56 atoms, and the valence electrons relaxed (ΔSCF). Our own script subtracts the reference crystal's result", "program": "VASP 6.6.1", "known_error": "Our only tests on magnets were ten lines of Fe, Co, Ni, NiO, Co₃Sn₂S₂, CuBi₂O₄ and VN (to which r²SCAN gives moments), of which divalent Cu's lay 1.5 eV below the measured one, and the others from 0.7 below to 0.4 above, while in ionic oxides without moments most lines were about 1 eV too high."}, "notes": ["The spins were started in the crystal's antiferromagnetic order. The reference, IrO₂, is calculated with no moments allowed, so any shift includes what the moments themselves do.", "A positive shift is a higher binding energy than the reference's. The initial-state part is from the level's depth in the ground state, and the screening part is positive where the hole is screened less well than in the reference. Satellites, vibrations and surfaces are left out.", "The level's depth is from the crystal's own cell, and the screening part from two runs of the supercell with the same settings, with the hole and without. There the hole's atom is a species of its own, and the others may have softer PAW files.", "The reference was calculated at its measured structure.", "The remaining notes are on the crystal's structure and ground state.", "A real form can lie above another if it is made at high pressure or temperature. DFT can also misrank two forms, as r²SCAN puts rutile above anatase, and hcp Co above bcc.", "Without a U, r²SCAN can turn an insulating oxide or halide with moments into a metal.", "r²SCAN can give a metal moments that are too large, or that the real one lacks, and can choose the wrong order."], "caution": "Some of these results are doubtful; see the notes after them.", "structure": {"origin_choice": 2, "cell": {"a": 8.081}, "sites": [["Cu", "8a", 0.125, 0.125, 0.125], ["Al", "16d", 0.5, 0.5, 0.5], ["O", "32e", 0.2643, 0.2643, 0.2643]], "relaxed_in": "r²SCAN", "starting_structure": "a calculated one from the Materials Project"}, "values": {"binding_energy_shift_eV": null, "counted_from": "the Fermi level", "reference_counted_from": "the Fermi level"}, "ground_state": {"method": "r²SCAN", "program": "our DFT code", "energy_above_hull_meV_per_atom": 74, "magnetic_order": "antiferromagnetic", "kind_of_order_is_decided_in_this_method": false}, "notes_on_the_results": {"notes": ["A magnetic oxide or halide that has no gap here may be a false metal, whose orbitals can rearrange throughout the supercell once the hole lowers the symmetry, and so make the hole too cheap. In a cell of 14 atoms a hole's cost differs by 0.25 eV, for that reason or another, so these numbers aren't counted as this crystal's values.", "These are the figures that aren't counted. O: 529.32 eV, which is 0.68 lower than in IrO₂: −2.34 from the level's depth in the ground state, and +1.66 from the screening of the hole.", "The remaining notes are on the crystal's structure and ground state.", "Another structure of this formula, one from the Materials Project in space group Cm, lies 8 meV per atom below the crystal.", "The magnetic order is undecided, since the lowest states are too close to rank with confidence.", "A distortion to a lower symmetry strains the crystal by up to 1.9% and shifts atoms by up to 0.05 Å, which is averaged out in the structure that is given."]}, "run_times": {"this_property": ["VASP, r²SCAN ground state with its core levels, 2 runs: 61 s (6 atoms, 1,408 k-points) and 3.5 min (14 atoms, 9×9×9 k-mesh, spin-polarised) on 16 vCPUs.", "VASP, r²SCAN ΔSCF core-level binding energy from a ground state and a core-hole run, 3 runs: from 9.8 min (14 atoms, 6×6×6 k-mesh, spin-polarised) to 26 min (56 atoms, 54 k-points, spin-polarised) on 16 vCPUs, summing to 50 min.", "Together these used 15 vCPU-hours.", "Its runs, timed or not, include those on its reference."]}}